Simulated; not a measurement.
{"film": "amorphous In–Ga–Zn oxide (In:Ga:Zn = 4:1:1)", "defect": "an oxygen vacancy", "method": "Plane-wave PAW DFT in VASP 6.6.1, with the potentials In_d, Ga_d_GW, Zn, O and H, at 450 eV, in a periodic amorphous cell of about 72 metal atoms, made self-consistent at the one k-point (¼, ¼, ¼). Each run begins with a rough one in PBEsol, which in a charged cell gives a BRMIX warning, as it starts from neutral atoms. Every run is a single point at a structure that r²SCAN relaxed in our DFT code, in a cell that a learned potential had quenched. A defect's structure is a minimum from a search about one site. It needn't be the lowest there, nor its charge the stable one. The cell has one defect for about 100 O, and a uniform background cancels any charge. Its O are matched to the perfect film's by the least movement, which also names any vacant site, and a distance from the defect is from the nearest of that site and its H. r²SCAN and LAK are meta-GGAs, and HSE06 is a screened hybrid. A quadrupole coupling, as NMR sees it, is C_Q = eQV_zz/h, where V_zz is the largest principal value in size of the electric field gradient at the nucleus, with the atoms at rest and no spin. η is that tensor's asymmetry, from 0 to 1, and near 1 the sign of C_Q means little. Q is 2.85783 for ²H, −25.58 for ¹⁷O, 772 for ¹¹⁵In, 107 for ⁷¹Ga and 122 for ⁶⁷Zn, in mb (Pyykkö, Mol. Phys. 116, 1328, 2018), the last good to 8%. The cores are frozen, so their polarisation is left out. The atoms described are any H, any hydroxyl's O, the nearest metal to any H on metal and, where electrons are trapped, the nearby metal or pair of metals whose spheres gain most s electrons in r²SCAN. Beside an H, those must also match the metals that hold the electrons in our DFT code. If that leaves no O or no metal, the most changed one is added, which is that within 4 Å whose 1s level the defect moves most, up or down. In, Ga and Zn count as bonded to O within 2.65, 2.35 and 2.5 Å, and to H within 2.45, 2.2 and 2.25, and H to O within 1.3.", "film's_making": "The film is modelled by 7 cubic, periodic and stoichiometric cells of 174 atoms, with no surface and no hydrogen of their own. A learned potential cooled each from a melt, at 10 K/ps from 1,900 to 700 K, at no pressure. 1 more of this film's cells was dropped for beginning to crystallise. r²SCAN relaxed the cells to zero pressure, though a cube keeps a shear stress of about 1 GPa, and aged them: it put a vacancy (neutral, and +2) or a proton at each O, or a hydride beside each metal atom, relaxed, undid that and relaxed again, and kept any form that was over 0.04 eV lower with no O–O or metal–metal bond. A wider search can still find lower ones. A sputtered or ALD film isn't made so, and its structure may differ.", "known_errors": "Against PySCF's r²SCAN with all electrons in 11 small molecules, the gradients at In, Ga and Zn were on average 10 to 12% too small with the usual potentials, and 2 to 4% with semicore ones, which free the next s and p shells. With either they were about 4% too small at O, and 3% too large at H. In four cells of amorphous InGaZnO₄, semicore potentials raised In's by 10%, Ga's by 9% and Zn's by 4%. No value here is corrected for that. In five defects' cells with the usual potentials, a cutoff of 600 eV or four k-points moved an element's in r²SCAN by under 1% on average. No larger cell was tried, and no second code has repeated a film.", "lab_check": "Against seven measured couplings of Zn, Ga and O in crystalline oxides and hydroxides, r²SCAN's median miss was 20%, which misses our bar of 15%, LAK's 20% and HSE06's 18%. r²SCAN's were 20 to 26% too small at three Ga, 43% at the one Zn, and up to 17% too large at three O. With semicore potentials, which we tried afterwards, its median miss was 18%. We found none at In or H, or in a film.", "series": "Quadrupole couplings: oxygen vacancies in amorphous In–Ga–Zn oxide (In:Ga:Zn = 4:1:1)", "cell": {"name": "cell 2, site 167", "atoms_with_no_defect": "In48 Ga12 Zn12 O102", "side_Å": 13.23, "film's_density_g/cm³": 6.37}, "charge": "+2", "metals_about_the_vacant_site_in_the_perfect_film": "In2Ga", "atoms_within_4_Å_of_the_defect_or_described_below,_by_their_numbers_in_this_cell,_xyz_in_Å": "the vacant site: 0.00 0.00 0.00; O 155: -0.22 0.42 -1.81; O 134: -2.00 -0.14 0.57; In 29: 1.60 0.97 -1.02; In 5: -1.31 -1.30 -1.12; Ga 56: -1.13 1.30 1.35; O 125: 0.64 -2.37 0.25; O 89: 0.63 1.71 2.18; O 105: 2.77 0.44 0.67; O 88: -1.01 2.85 0.42; In 21: 2.49 -1.63 1.16; O 127: 1.54 -0.98 2.91; O 117: 1.72 2.99 -0.77; O 94: 2.57 -0.15 -2.45; O 116: -0.18 -2.65 -2.43; O 152: -2.73 -0.24 -2.44; O 145: -1.84 1.19 3.04; In 43: -1.39 1.13 -3.45; In 33: 1.71 -3.15 -1.59; In 42: 2.49 0.89 2.90; In 4: 0.83 3.65 1.20; In 39: -3.24 -0.92 2.16", "nuclei": [{"nucleus": "¹⁷O of atom 134", "is": "the most changed O within 4 Å", "neighbours_(and_how_many_O_each_metal_has)": "Ga at 1.85 Å (4 O), In at 2.16 Å (6 O), In at 2.16 Å (5 O)", "from_the_defect_Å": 2.09, "in_the_perfect_film": "Ga at 1.95 Å (5 O), In at 2.15 Å (6 O), In at 2.19 Å (5 O), In at 2.31 Å (6 O)", "moved_from_there_Å": 0.76, "in_the_perfect_film_in_r²SCAN": {"C_Q_MHz": -1.94, "η": 0.8}, "C_Q_MHz": {"r²SCAN": 4.51, "LAK": 4.16, "HSE06": 4.76}, "η": {"r²SCAN": 0.36, "LAK": 0.41, "HSE06": 0.32}}, {"nucleus": "⁷¹Ga of atom 56", "is": "the most changed metal within 4 Å", "neighbours": "O at 1.81, 1.83, 1.85 and 2.00 Å; nearest metal Ga at 2.83 Å", "from_the_defect_Å": 2.19, "in_the_perfect_film": "O at 1.84, 1.88, 1.89, 1.95 and 2.24 Å; nearest metal Ga at 2.96 Å", "moved_from_there_Å": 0.29, "in_the_perfect_film_in_r²SCAN": {"C_Q_MHz": 16.7, "η": 0.5}, "C_Q_MHz": {"r²SCAN": 31.0, "LAK": 31.1, "HSE06": 32.3}, "η": {"r²SCAN": 0.5, "LAK": 0.5, "HSE06": 0.49}}], "other_atoms_within_4_Å": {"columns": "the atom (and its neighbours), its distance from the defect in Å, C_Q in MHz in the perfect film in r²SCAN, the same here in r²SCAN, LAK and HSE06, and η here in r²SCAN", "rows": ["O 155 (In3, was In4) 1.87 3.14 6.30 5.90 6.58 0.41", "In 29 (4 O, was 5 O) 2.13 -176 297 292 312 0.60", "In 5 (6 O) 2.16 -186 203 202 215 0.68", "O 125 (In4, was In3) 2.47 4.41 2.89 2.70 3.07 0.64", "O 89 (In2Ga2) 2.84 2.46 -3.06 -2.99 -3.09 0.79", "O 105 (In3Zn) 2.88 2.75 3.31 3.16 3.44 0.74", "O 88 (In2Ga) 3.05 -3.92 -4.83 -4.53 -5.03 0.72", "In 21 (5 O) 3.19 100 185 183 194 0.79", "O 127 (In2Ga) 3.43 4.70 4.50 4.14 4.72 0.67", "O 117 (In3) 3.54 5.63 4.55 4.17 4.88 0.17", "O 94 (In2Ga) 3.55 4.50 4.78 4.38 5.06 0.53", "O 116 (In4) 3.60 -1.97 -2.09 -2.02 -2.19 0.56", "O 152 (In3Ga, was In2Ga) 3.67 4.49 -2.74 -2.58 -2.81 0.86", "O 145 (Ga2Zn, was InGa2Zn) 3.74 4.73 4.66 4.26 4.91 0.16", "In 43 (6 O) 3.89 240 -177 -176 -189 0.87", "In 33 (5 O) 3.92 267 247 244 259 0.60", "In 42 (6 O, was 5 O) 3.92 282 301 298 315 0.35", "In 4 (6 O) 3.93 -224 -286 -283 -301 0.84", "In 39 (5 O, was 6 O) 4.00 157 152 151 160 0.28"]}, "run_times": ["r²SCAN ground state, with core levels and field gradients, in VASP, 2 runs (173 to 174 atoms): 659 to 924 s each on 16 vCPUs (AMD EPYC).", "LAK ground state, with core levels and field gradients, in VASP (173 atoms): 702 s on 16 vCPUs (Intel Xeon).", "HSE06 ground state, with core levels and field gradients, in VASP (173 atoms): 2,133 s on 16 vCPUs (AMD EPYC)."]}